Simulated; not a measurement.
{"formula": "Mg2CrV3O11", "space_group": "P-1", "property": "relaxed structure and formation energy", "method": {"name": "r²SCAN+U (U = 1 eV on Cr and 1 eV on V)", "program": "dft", "known_error": "On oxides and halides with a U in our tests, it missed measured formation enthalpies by 0.03 eV per atom and volumes by 1% on average. Its competing phases and elements may have used one too. Put on one zero, their energies agreed within 0.13 meV per atom in nine of ten, but about one magnetic run in fifty ended in another state."}, "notes": ["A learned potential took the relaxation's first steps, and DFT finished it. No distortion of lower symmetry was looked for, except any that an order of spins or orbitals brings, so the crystal may be unstable against one.", "The hull is built from a list of measured and predicted phases of these elements, in the same method. Most of those were relaxed by a learned potential and then loosely by DFT, which in a few left the potential's cell as it was.", "The energies of the metals with a U, and of O₂, F₂ and Cl₂, each have a shift that is fitted to measured formation enthalpies.", "A label such as Mg1 counts that element's sites, in the structure's order.", "The formation energy is relative to hcp Mg, Cr's fitted energy, V's fitted energy and O₂'s fitted energy.", "Our list of phases has no other structure of this formula, so none was compared.", "Its gap is called direct or indirect in the zone of the magnetic cell, which is twice as large as the crystal's primitive cell and folds its bands.", "In our tests on oxides, the gap in r²SCAN with a U missed measured ones by 0.5 eV on average, and was about as often too wide as too narrow.", "r²SCAN+U can choose the wrong magnetic order, or give one to a crystal that really has none."], "values": {"formation_energy_eV_per_atom": -2.573, "energy_above_hull_meV_per_atom": 3, "band_gap_eV": 2.44, "gap_is_direct": true, "least_direct_gap_eV": 2.44, "density_g_per_cm3": 3.48, "volume_Å3_per_atom": 12.07, "magnetic_order": "antiferromagnetic", "kind_of_order_is_decided_in_this_method": true, "net_moment_μB_per_formula_unit": 0.0, "dimensions_of_bonding": 3, "is_polar": false, "nearest_neighbours_Å": {"V–O": 1.63, "Cr–O": 1.9, "Mg–O": 2.03}, "neighbours": {"Mg1": "5 O at 2.03 to 2.11 Å [MgO₅ trigonal bipyramid]", "Mg2": "6 O at 2.03 to 2.28 Å", "Cr": "6 O at 1.90 to 2.06 Å [CrO₆ octahedron, angles 80 to 101°]", "V1 and V3": "4 O at 1.65 to 1.77 Å [VO₄ tetrahedron, angles 104 to 119°]", "V2": "5 O at 1.63 to 1.99 Å", "O1": "1 V at 1.65 Å and 1 Cr at 1.90 Å (V–O–Cr 163°)", "O2 and O3": "1 V at 1.71 to 1.74 Å and 2 Mg at 2.06 to 2.09 Å", "O4 and O7": "1 V at 1.63 to 1.65 Å and 1 Mg at 2.03 Å", "O5, O6 and O10": "1 V at 1.74 to 1.77 Å, 1 Cr at 1.97 to 2.06 Å and 1 Mg at 2.05 to 2.11 Å", "O8": "2 V at 1.81 and 1.93 Å and 1 Mg at 2.03 Å", "O9": "1 V at 1.77 Å and 2 Cr at 1.95 and 1.98 Å", "O11": "2 V at 1.69 and 1.99 Å (133° apart) and 1 Mg at 2.28 Å"}, "shortest_distances_of_other_pairs_Å": {"V–V": 2.9, "Cr–Cr": 3.01, "Mg–Cr": 3.12, "Mg–Mg": 3.14, "Cr–V": 3.2, "Mg–V": 3.26}, "lowest_mixture_of_other_formulas": [{"formula": "Mg2V2O7", "space_group": "P2_1/c", "share_of_atoms": 0.647, "formation_energy_eV_per_atom": -2.691, "structure_is_from": "the Materials Project"}, {"formula": "CrVO4", "space_group": "Cmcm", "share_of_atoms": 0.353, "formation_energy_eV_per_atom": -2.367, "structure_is_from": "the Materials Project"}], "energy_above_that_mixture_meV_per_atom": 3}, "structure": {"cell": {"a": 6.404, "b": 6.803, "c": 10.067, "alpha": 97.47, "beta": 103.43, "gamma": 101.78}, "sites": [["Mg", "2i", 0.1835, 0.3803, 0.3394], ["Mg", "2i", 0.2302, 0.9924, 0.728], ["Cr", "2i", 0.3084, 0.3246, 0.9911], ["V", "2i", 0.2596, 0.8292, 0.0353], ["V", "2i", 0.3087, 0.9276, 0.3804], ["V", "2i", 0.3269, 0.5141, 0.7144], ["O", "2i", 0.0016, 0.2798, 0.9804], ["O", "2i", 0.1155, 0.0655, 0.3366], ["O", "2i", 0.1567, 0.6817, 0.7235], ["O", "2i", 0.197, 0.6827, 0.3461], ["O", "2i", 0.2572, 0.2982, 0.7873], ["O", "2i", 0.2805, 0.0287, 0.9441], ["O", "2i", 0.3074, 0.4338, 0.5496], ["O", "2i", 0.3724, 0.9867, 0.568], ["O", "2i", 0.3745, 0.6222, 0.9911], ["O", "2i", 0.3896, 0.3705, 0.2045], ["O", "2i", 0.3926, 0.9352, 0.2025]], "relaxed_in": "r²SCAN+U (U = 1 eV on Cr and 1 eV on V)", "before_relaxation": {"source": "a calculated one from the Open Quantum Materials Database", "space_group": "P-1", "cell": {"a": 6.421, "b": 6.81, "c": 10.026, "alpha": 97.59, "beta": 103.45, "gamma": 101.78}, "sites": [["Mg", "2i", 0.1803, 0.3778, 0.3373], ["Mg", "2i", 0.2281, 0.9925, 0.7252], ["Cr", "2i", 0.3077, 0.3245, 0.9917], ["V", "2i", 0.2605, 0.8298, 0.0336], ["V", "2i", 0.3079, 0.9272, 0.3791], ["V", "2i", 0.3283, 0.5155, 0.7133], ["O", "2i", 0.0012, 0.2844, 0.9815], ["O", "2i", 0.1106, 0.0652, 0.3367], ["O", "2i", 0.1562, 0.6842, 0.7224], ["O", "2i", 0.1926, 0.679, 0.3445], ["O", "2i", 0.2572, 0.2956, 0.7846], ["O", "2i", 0.2789, 0.0286, 0.9402], ["O", "2i", 0.309, 0.4324, 0.5459], ["O", "2i", 0.3706, 0.9882, 0.5685], ["O", "2i", 0.3746, 0.6212, 0.9884], ["O", "2i", 0.3838, 0.3686, 0.2059], ["O", "2i", 0.3946, 0.9408, 0.2029]]}}, "notes_on_the_results": {"notes": ["Through its 5 O, Mg1 shares an edge with 1 Mg, and corners with 1 Cr and 5 V. Through its 6 O, Mg2 shares edges with 1 Mg, 1 Cr and 1 V, and corners with 6 V. Through its 6 O, Cr shares edges with 1 Mg and 1 Cr, and corners with 1 Mg and 6 V. Through its 4 O, V1 shares corners with 2 Mg, 4 Cr and 1 V (V–O–V 133°). Through its 5 O, V2 shares edges with 1 Mg and 1 V, and corners with 4 Mg and 1 V (V–O–V 133°). Through its 4 O, V3 shares corners with 5 Mg and 2 Cr.", "Occupations of the d shells' natural orbitals, out of 1 for each spin, with U = 1 eV on Cr and 1 eV on V: Cr, majority 0.97, 0.96 × 2, 0.31, 0.29 and minority 0.24, 0.23, 0.10, 0.09 × 2; V1, majority 0.36, 0.35, 0.34, 0.31, 0.30 and minority 0.35, 0.34, 0.31, 0.29, 0.26; V2, 0.37, 0.36, 0.33, 0.30, 0.24 in both spins; V3, majority 0.36, 0.35, 0.34, 0.30, 0.28 and minority 0.35, 0.34, 0.33, 0.29, 0.28."]}, "run_times": {"relaxation_and_ground_state": ["The learned potential PET-OMat, first guess at the structure, which DFT may not use (34 atoms): 20 s on 4 vCPUs (Intel Xeon).", "r²SCAN+U single point, 25 runs: from 12 s (34 atoms, 24 k-points, light settings) to 2.4 min (68 atoms, 60 k-points, spin-polarised) on 16 vCPUs (AMD EPYC), summing to 14 min.", "r²SCAN+U relaxation (34 atoms, 24 k-points, spin-polarised, 8 steps): 67 s on 16 vCPUs (AMD EPYC).", "r²SCAN+U single point with band energies, 2 runs (68 atoms, 60 k-points, spin-polarised): 3.2 min (bands at 32 k-points) and 4.0 min (bands at 90 k-points) on 16 vCPUs (AMD EPYC).", "Together these used 5.9 vCPU-hours."]}}